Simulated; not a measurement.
{"material": "Pb(001) on NbO(110) (niobium monoxide structure)", "family": "metal films on metallic oxides", "design": {"metal": "Pb(001)", "substrate": "NbO(110)"}, "interface": "Pb(001) on NbO(110) (niobium monoxide structure)", "metal_structure": "fcc", "model": "A clean film on a clean face, at 0 K. It is strained to a common cell with at least six of its atoms to a layer, and never to a smaller one or a multiple of that, even where the two lattices match, so it usually meets the face at many different sites. The work of adhesion is the work to part them, or twice the metal's surface energy if that is less. The contact angle follows from it by the Young–Dupré equation.", "method": "r²SCAN+rVV10 with PAW at 450 eV, in the DFT code. The learned potential PET-MAD searched for the face's reconstruction and the film's placing, and DFT relaxed the lowest that it found, with the ceramic's lower half held and the film's outer layers rigid. There is no dipole correction. Each material's crystal and surface energy, and an insulator's band edges, were calculated once beforehand, and aren't among this design's timed runs.", "check_against_measurements": {"summary": "No measurement of wetting was found for these crystals, so the values are unchecked. On insulating oxides and halides, the same method's changes were 0.73 J/m² off, against 0.84 for predicting none.", "properties": {}}, "caution": "Some of these results are doubtful; see the notes after them.", "work_of_adhesion_J_per_m2": 0.93, "work_to_part_J_per_m2": 1.75, "work_to_part_before_sides_relax_J_per_m2": 2.01, "work_to_part_by_PET_MAD_J_per_m2": 1.42, "given_back_as_sides_relax_J_per_m2": {"film": 0.2, "ceramic": 0.06}, "contact_angle_degrees": 0, "metal_surface_energy_J_per_m2": 0.47, "ceramic_surface_energy_mean_of_both_faces_J_per_m2": 2.82, "first_layer_above_highest_ceramic_atom_angstrom": 1.9, "first_layer_to_nearest_ceramic_atom": {"Pb–Nb": {"least_angstrom": 2.83, "mean_angstrom": 2.99, "film_atoms": 6, "film_atoms_near_the_least": 6, "near_means_within_angstrom": 0.35}, "Pb–O": {"least_angstrom": 2.66, "mean_angstrom": 2.98, "film_atoms": 6, "film_atoms_near_the_least": 4, "near_means_within_angstrom": 0.35}}, "in_the_top_angstrom_of_a_cell_of_the_bare_face": "1 Nb and 1 O", "area_angstrom2": 75.1, "film_principal_strains": [0.0404, -0.0191], "angle_as_laid_between_film_shortest_in_plane_bond_and_face_shortest_repeat_degrees": 35.3, "k_mesh": [4, 3, 1], "crystals": ["NbO is indexed in Pm-3m, with a = 4.208 Å, as DFT relaxed it. It started from the Crystallography Open Database's entry 1010410, which PET-MAD relaxed first."], "structure_relaxed_by_PET_MAD": {"cell_angstrom": [[-5.952, 4.208, 0.0], [-5.952, -8.417, 0.0], [0.0, 0.0, 28.031]], "elements": ["Nb", "Nb", "Nb", "Nb", "Nb", "Nb", "O", "O", "O", "O", "O", "O", "Nb", "Nb", "Nb", "O", "O", "O", "Nb", "Nb", "Nb", "Nb", "Nb", "Nb", "O", "O", "O", "O", "O", "O", "Nb", "Nb", "Nb", "O", "O", "O", "Nb", "Nb", "Nb", "Nb", "Nb", "Nb", "O", "O", "O", "O", "O", "O", "Nb", "Nb", "Nb", "O", "O", "O", "Pb", "Pb", "Pb", "Pb", "Pb", "Pb", "Pb", "Pb", "Pb", "Pb", "Pb", "Pb", "Pb", "Pb", "Pb", "Pb", "Pb", "Pb", "Pb", "Pb", "Pb", "Pb", "Pb", "Pb"], "positions_angstrom": [[-4.476, -6.314, 5.609], [-4.476, 2.104, 5.609], [-4.476, -2.105, 5.609], [-7.428, -2.103, 5.612], [-7.428, -6.312, 5.612], [-7.428, 2.105, 5.612], [-7.453, -4.209, 5.503], [-1.502, -0.0, 5.503], [-7.453, -0.0, 5.503], [-10.401, -4.209, 5.5], [-4.45, -0.001, 5.5], [-4.45, -4.209, 5.5], [-8.928, -4.21, 6.93], [-2.976, -0.001, 6.93], [-8.928, -0.001, 6.93], [-5.951, -2.105, 7.029], [-5.951, -6.314, 7.029], [-5.951, 2.103, 7.029], [-7.44, -2.104, 8.488], [-7.44, -6.313, 8.488], [-1.488, -2.104, 8.488], [-4.464, -6.313, 8.488], [-4.464, 2.104, 8.488], [-4.464, -2.104, 8.488], [-10.416, -4.208, 8.488], [-4.464, -0.0, 8.488], [-4.464, -4.208, 8.488], [-7.44, -4.208, 8.488], [-1.488, -0.0, 8.488], [-7.44, -0.0, 8.488], [-5.937, -4.207, 9.987], [-0.012, -0.051, 9.982], [-5.95, 0.027, 9.983], [-8.934, -2.108, 9.973], [-2.99, 2.119, 9.966], [-2.968, -2.115, 9.962], [-10.396, -2.075, 11.572], [-4.459, 2.124, 11.556], [-4.39, -2.141, 11.566], [-7.443, -2.108, 11.546], [-7.529, -6.288, 11.576], [-1.498, -2.116, 11.541], [-7.431, -4.2, 11.479], [-1.487, 0.01, 11.438], [-7.417, 0.001, 11.482], [-10.505, -4.196, 11.519], [-4.49, -0.004, 11.451], [-4.41, -4.209, 11.504], [-8.958, -4.024, 12.882], [-2.98, 0.004, 12.84], [-8.848, -0.275, 13.01], [-5.903, -2.116, 12.736], [-6.019, -6.271, 12.736], [-5.963, 2.088, 12.817], [-12.415, -4.439, 14.828], [-10.489, -1.831, 14.868], [-15.17, -6.383, 14.743], [-14.9, -2.004, 14.856], [-13.297, 1.29, 15.029], [-17.667, -4.052, 14.604], [-14.588, -4.289, 17.529], [-12.61, -1.53, 17.33], [-11.172, 1.731, 17.321], [-11.526, -6.318, 17.291], [-9.579, -3.524, 17.609], [-8.176, -0.246, 16.914], [-12.207, -3.864, 20.054], [-10.223, -1.058, 20.054], [-14.191, -6.669, 20.054], [-15.183, -1.76, 20.054], [-13.199, 1.046, 20.054], [-17.167, -4.565, 20.054], [-14.687, -4.214, 22.531], [-12.703, -1.409, 22.531], [-10.719, 1.397, 22.531], [-11.711, -6.319, 22.531], [-9.727, -3.513, 22.531], [-7.743, -0.707, 22.531]]}, "structure_relaxed_by_DFT": {"cell_angstrom": [[-5.952, 4.208, 0.0], [-5.952, -8.417, 0.0], [0.0, 0.0, 28.031]], "elements": ["Nb", "Nb", "Nb", "Nb", "Nb", "Nb", "O", "O", "O", "O", "O", "O", "Nb", "Nb", "Nb", "O", "O", "O", "Nb", "Nb", "Nb", "Nb", "Nb", "Nb", "O", "O", "O", "O", "O", "O", "Nb", "Nb", "Nb", "O", "O", "O", "Nb", "Nb", "Nb", "Nb", "Nb", "Nb", "O", "O", "O", "O", "O", "O", "Nb", "Nb", "Nb", "O", "O", "O", "Pb", "Pb", "Pb", "Pb", "Pb", "Pb", "Pb", "Pb", "Pb", "Pb", "Pb", "Pb", "Pb", "Pb", "Pb", "Pb", "Pb", "Pb", "Pb", "Pb", "Pb", "Pb", "Pb", "Pb"], "positions_angstrom": [[-4.476, -6.314, 5.609], [-4.476, 2.104, 5.609], [-4.476, -2.105, 5.609], [-7.428, -2.103, 5.612], [-7.428, -6.312, 5.612], [-7.428, 2.105, 5.612], [-7.453, -4.209, 5.503], [-1.502, -0.0, 5.503], [-7.453, -0.0, 5.503], [-10.401, -4.209, 5.5], [-4.45, -0.001, 5.5], [-4.45, -4.209, 5.5], [-8.928, -4.21, 6.93], [-2.976, -0.001, 6.93], [-8.928, -0.001, 6.93], [-5.951, -2.105, 7.029], [-5.951, -6.314, 7.029], [-5.951, 2.103, 7.029], [-7.44, -2.104, 8.488], [-7.44, -6.313, 8.488], [-1.488, -2.104, 8.488], [-4.464, -6.313, 8.488], [-4.464, 2.104, 8.488], [-4.464, -2.104, 8.488], [-10.416, -4.208, 8.488], [-4.464, 0.0, 8.488], [-4.464, -4.208, 8.488], [-7.44, -4.208, 8.488], [-1.488, 0.0, 8.488], [-7.44, 0.0, 8.488], [-5.951, -4.2, 9.958], [-0.016, -0.004, 9.955], [-5.941, 0.013, 9.962], [-8.93, -2.098, 9.944], [-2.988, 2.119, 9.954], [-2.978, -2.114, 9.971], [-10.402, -2.095, 11.518], [-4.457, 2.121, 11.534], [-4.398, -2.118, 11.59], [-7.41, -2.123, 11.467], [-7.47, -6.304, 11.521], [-1.499, -2.102, 11.538], [-7.427, -4.209, 11.452], [-1.488, 0.001, 11.45], [-7.382, -0.002, 11.494], [-10.46, -4.2, 11.453], [-4.456, 0.004, 11.434], [-4.445, -4.209, 11.469], [-8.94, -4.11, 12.828], [-2.982, 0.05, 12.882], [-8.889, -0.132, 12.852], [-5.946, -2.081, 12.766], [-5.994, -6.275, 12.731], [-5.958, 2.115, 12.81], [-12.393, -4.387, 14.775], [-10.165, -2.017, 14.73], [-15.088, -6.402, 14.682], [-14.879, -1.941, 14.931], [-12.98, 0.9, 14.95], [-17.455, -4.016, 14.61], [-14.508, -4.173, 17.342], [-12.294, -1.561, 17.145], [-11.005, 1.693, 17.232], [-11.567, -6.247, 17.216], [-9.42, -3.666, 17.421], [-7.912, -0.458, 16.572], [-12.118, -3.866, 19.771], [-10.134, -1.06, 19.771], [-14.102, -6.672, 19.771], [-15.094, -1.762, 19.771], [-13.11, 1.044, 19.771], [-17.077, -4.567, 19.771], [-14.598, -4.216, 22.248], [-12.614, -1.411, 22.248], [-10.63, 1.395, 22.248], [-11.622, -6.321, 22.248], [-9.638, -3.515, 22.248], [-7.654, -0.709, 22.248]]}, "work_of_adhesion_is_capped": "The calculated work to part is larger than the metal's own work of cohesion, so the work of adhesion is the latter. The work to part is the interface's, and a margin of under about 0.1 J/m² doesn't settle which would break first.", "notes_on_the_results": {"known_limit": "There is no Hubbard U, and no spin unless the metal is a magnet, so the oxide's metal ions at the cut face may be poorly described. ", "warnings": ["The first layer's atoms have moved sideways against one another by 0.6 Å in rms, so that layer has turned or rearranged under the rest of the film, and the results are for that structure. In PET-MAD this placing takes 1.42 J/m² to part, against a median of 1.42 for all 16."]}, "run_times": ["search of a film's placings with PET-MAD (78 atoms): 69 s on 16 vCPUs (AMD EPYC).", "r²SCAN+rVV10 relaxation of a slab, 5 runs (24 to 78 atoms): 36 to 989 s each on 16 vCPUs (AMD EPYC, Intel Xeon)."]}